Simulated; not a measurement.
{"formula": "NaNiHP2O7", "space_group": "P-1", "property": "relaxed structure and formation energy", "method": {"name": "r²SCAN+U (U = 2.4 eV on Ni)", "program": "dft", "known_error": "On oxides and halides with a U in our tests, it missed measured formation enthalpies by 0.03 eV per atom and volumes by 1% on average. Its competing phases and elements may have used any of our builds. Put on one zero, their energies agreed within 0.13 meV per atom in nine of ten, but about one magnetic run in fifty ended in another state."}, "notes": ["A learned potential took the relaxation's first steps, and DFT finished it. No distortion of lower symmetry was looked for, except any that an order of spins or orbitals brings, so the crystal may be unstable against one.", "The hull is built from a list of measured and predicted phases of these elements, in the same method. Most of those were relaxed by a learned potential and then loosely by DFT, which in a few left the potential's cell as it was.", "The energies of the metals with a U, and of O₂, F₂ and Cl₂, each have a shift that is fitted to measured formation enthalpies.", "A label such as P1 counts that element's sites, in the structure's order.", "The formation energy is relative to bcc Na, Ni's fitted energy, H₂ molecules, black P (measured enthalpies usually start from red P or else from white P, which lies higher) and O₂'s fitted energy.", "Our list of phases has no other structure of this formula, so none was compared.", "Its gap is called direct or indirect in the zone of the magnetic cell, which is twice as large as the crystal's primitive cell and folds its bands.", "In our tests on oxides of divalent Mn or Ni, the gap in r²SCAN with a U was mostly too narrow, by up to 1.8 eV.", "r²SCAN+U can choose the wrong magnetic order, or give one to a crystal that really has none."], "structure": {"cell": {"a": 6.455, "b": 6.508, "c": 6.585, "alpha": 67.04, "beta": 84.05, "gamma": 87.74}, "sites": [["Na", "2i", 0.1609, 0.3144, 0.2393], ["Ni", "2i", 0.3569, 0.7134, 0.3902], ["H", "2i", 0.2165, 0.5734, 0.8002], ["P", "2i", 0.1396, 0.2602, 0.7196], ["P", "2i", 0.3809, 0.8364, 0.8661], ["O", "2i", 0.04, 0.7631, 0.3993], ["O", "2i", 0.0912, 0.3815, 0.8745], ["O", "2i", 0.2067, 0.0132, 0.8749], ["O", "2i", 0.301, 0.7232, 0.7168], ["O", "2i", 0.33, 0.3634, 0.5523], ["O", "2i", 0.3835, 0.6664, 0.0988], ["O", "2i", 0.4185, 0.0454, 0.2478]], "relaxed_in": "r²SCAN+U (U = 2.4 eV on Ni)", "before_relaxation": {"source": "a calculated one from the Alexandria database", "space_group": "P-1", "cell": {"a": 6.533, "b": 6.572, "c": 6.67, "alpha": 67.3, "beta": 84.31, "gamma": 88.08}, "sites": [["Na", "2i", 0.1634, 0.313, 0.2366], ["Ni", "2i", 0.3563, 0.7148, 0.3887], ["H", "2i", 0.2156, 0.5702, 0.7989], ["P", "2i", 0.141, 0.2614, 0.7165], ["P", "2i", 0.3794, 0.838, 0.8645], ["O", "2i", 0.0392, 0.7613, 0.4011], ["O", "2i", 0.0954, 0.3835, 0.8707], ["O", "2i", 0.2059, 0.0154, 0.8703], ["O", "2i", 0.3014, 0.7228, 0.7166], ["O", "2i", 0.3307, 0.3641, 0.5503], ["O", "2i", 0.379, 0.6706, 0.0966], ["O", "2i", 0.42, 0.0446, 0.2466]]}}, "values": {"formation_energy_eV_per_atom": -2.164, "energy_above_hull_meV_per_atom": 0, "band_gap_eV": 4.67, "gap_is_direct": false, "least_direct_gap_eV": 4.69, "density_g_per_cm3": 3.36, "volume_Å3_per_atom": 10.56, "magnetic_order": "antiferromagnetic", "kind_of_order_is_decided_in_this_method": true, "net_moment_μB_per_formula_unit": 0.0, "dimensions_of_bonding": 3, "is_polar": false, "nearest_neighbours_Å": {"H–O": 1.05, "P–O": 1.5, "Ni–O": 2.03, "Na–O": 2.36}, "neighbours": {"Na": "7 O (6 at 2.36 to 2.56 and 1 at 2.98 Å) [5 more O at 3.42 to 3.51 Å]", "Ni": "6 O at 2.03 to 2.17 Å [NiO₆ octahedron, angles 81 to 95°]", "H": "2 O at 1.05 and 1.40 Å (170° apart)", "P1 and P2": "4 O at 1.50 to 1.60 Å", "O1, O6 and O7": "1 P at 1.50 to 1.51 Å, 1 Ni at 2.03 to 2.06 Å (P–O–Ni 129 to 139°) and 1 Na at 2.36 to 2.55 Å", "O2": "1 H at 1.40 Å, 1 P at 1.52 Å and 2 Na at 2.36 and 2.44 Å", "O3": "2 P at 1.59 and 1.60 Å (138° apart)", "O4": "1 H at 1.05 Å, 1 P at 1.57 Å, 1 Ni at 2.17 Å (P–O–Ni 142°) and 1 Na at 2.98 Å", "O5": "1 P at 1.54 Å, 2 Ni at 2.10 and 2.11 Å and 1 Na at 2.56 Å"}, "shortest_distances_of_other_pairs_Å": {"Na–P": 3.03, "Ni–Ni": 3.2, "Na–Ni": 3.44, "Na–Na": 3.89}, "lowest_mixture_of_other_formulas": [{"formula": "Na4Ni5(PO4)2(P2O7)2", "space_group": "P2_1/c", "share_of_atoms": 0.385, "formation_energy_eV_per_atom": -2.227, "structure_is_from": "the Materials Project"}, {"formula": "NaNiP3O9", "space_group": "Pcca", "share_of_atoms": 0.219, "formation_energy_eV_per_atom": -2.328, "structure_is_from": "the Materials Project"}, {"formula": "NaH2PO4", "space_group": "P2_1/c", "share_of_atoms": 0.208, "formation_energy_eV_per_atom": -1.996, "structure_is_from": "the Materials Project"}, {"formula": "NiH2P2O7", "space_group": "P2_1/c", "share_of_atoms": 0.188, "formation_energy_eV_per_atom": -1.957}], "energy_above_that_mixture_meV_per_atom": -14}, "notes_on_the_results": {"notes": ["Through its 7 O, Na shares edges with 1 Na, 2 Ni and 1 P, and corners with 2 Ni and 5 P. Through its 6 O, Ni shares edges with 2 Na and 1 Ni, and corners with 2 Na and 6 P. Through its 4 O, P1 shares an edge with 1 Na, and corners with 2 Na, 3 Ni and 1 P (P–O–P 138°). Through its 4 O, P2 shares corners with 3 Na, 3 Ni and 1 P (P–O–P 138°).", "Occupations of the d shells' natural orbitals, out of 1 for each spin, with U = 2.4 eV on Ni: Ni, majority 1.00 × 5 and minority 1.00 × 3, 0.12, 0.11."]}, "run_times": {"relaxation_and_ground_state": ["The learned potential PET-OMat, first guess at the structure, which DFT may not use (24 atoms): 10 s on 4 vCPUs (AMD EPYC).", "r²SCAN+U single point, 27 runs (spin-polarised): from 5 s (24 atoms, 36 k-points, light settings) to 36 s (24 atoms, 150 k-points) on 16 vCPUs, summing to 5.8 min.", "r²SCAN+U single point (24 atoms, 3×3×3 k-mesh, light settings): 10 s on 4 vCPUs (Intel Xeon).", "r²SCAN+U relaxation (24 atoms, 48 k-points, spin-polarised, 8 steps): 20 s on 16 vCPUs (AMD EPYC).", "r²SCAN+U single point with band energies, 2 runs (48 atoms, 90 k-points, spin-polarised): 50 s (bands at 39 k-points) and 70 s (bands at 92 k-points) on 16 vCPUs (AMD EPYC).", "Together these used 2.2 vCPU-hours."]}}